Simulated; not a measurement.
{"formula": "Nb2SnC", "space_group": "P6_3/mmc", "property": "Mössbauer parameters", "of": {"nucleus": "119Sn"}, "method": {"name": "r²SCAN", "program": "dft", "known_error": "In our tests its isomer shifts missed 27 measured ones by 0.12 mm/s on average, and its splittings were typically a quarter off, and too large for tin(II)."}, "notes": ["The parameters are for atoms at rest. The splitting has the sign of eQVzz, for the excited nucleus's tabulated quadrupole moment Q of −132 mb (Stone, IAEA, INDC(NDS)-0833, 2021).", "The isomer shift is against CaSnO₃ or SnO₂, from the density at the nucleus by a straight line that is fitted to measured shifts. How well it ranks similar crystals hasn't been tested.", "Spin–orbit coupling is left out, which can move the gradients at and beside Sn. In our tests it moved some heavy elements' by next to nothing, and Bi's in Bi₂Se₃ by over half."], "structure": {"cell": {"a": 3.269, "c": 13.765}, "sites": [["Nb", "4f", "1/3", "2/3", 0.5823], ["Sn", "2c", "1/3", "2/3", 0.25], ["C", "2a", 0, 0, 0]], "relaxed_in": "r²SCAN", "starting_structure": "a calculated one from the Materials Project"}, "values": {"sites": {"Sn": {"isomer_shift_mm_per_s": 1.97, "quadrupole_splitting_mm_per_s": 2.13, "Vzz_1e21_V_per_m2": -25.7, "asymmetry": 0, "Vzz_axis": "along c"}}}, "ground_state": {"method": "r²SCAN", "program": "dft", "energy_above_hull_meV_per_atom": 0, "magnetic_order": "none"}, "notes_on_the_results": {"notes": ["By Löwdin's projections, Sn's valence shell holds 1.37 s and 2.77 p electrons, of which the p orbital along the axis of Vzz holds 1.14 electrons, and the two across it 0.81 each on average. These counts move charge from anions to cations, so they compare only between sites with like neighbours, and to about 0.03 electron. They can explain a change of tens of percent in a gradient, but no smaller one. In a few test crystals an s electron was worth about +3.6 mm/s of shift, and a p electron −0.4."]}, "run_times": {"this_property": ["r²SCAN single point with electric field gradients (8 atoms, 3,750 k-points): 13 s on 16 vCPUs (AMD EPYC).", "r²SCAN single point with electric field gradients (8 atoms, 1,805 k-points): 7 s on 4 vCPUs (AMD EPYC).", "r²SCAN single point (8 atoms, 900 k-points): 18 s on 4 vCPUs (Intel Xeon).", "Together these used 5.1 vCPU-minutes."]}}